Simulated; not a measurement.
{"formula": "Rh(SO4)F", "space_group": "P-1", "property": "band gap under pressure", "method": {"name": "r²SCAN, from cells of slightly less and more volume with the shape and atoms relaxed, at 0 K", "program": "dft", "known_error": "In our tests of r²SCAN on nine mostly stiff crystals without moments, the gap's dE/d ln V was on average 1.0 eV from the measured one and its dE/dP 7 meV per GPa, though a soft crystal's error per GPa can be many times that."}, "notes": ["The remaining notes are on the crystal's structure and ground state.", "In our tests on compounds of Rh, Ir, Pd, Pt or Au with oxygen or a halogen, the gap in r²SCAN was typically 30 to 50% narrower than HSE06's, which may itself be too wide."], "caution": "Some of these results are doubtful; see the notes after them.", "structure": {"cell": {"a": 5.039, "b": 5.185, "c": 7.211, "alpha": 68.28, "beta": 69.28, "gamma": 84.33}, "sites": [["Rh", "1a", 0, 0, 0], ["Rh", "1f", 0.5, 0, 0.5], ["S", "2i", 0.0646, 0.3628, 0.2646], ["O", "2i", 0.164, 0.6575, 0.1651], ["O", "2i", 0.1729, 0.2364, 0.4436], ["O", "2i", 0.1791, 0.2238, 0.1077], ["O", "2i", 0.2506, 0.6486, 0.65], ["F", "2i", 0.3774, 0.0716, 0.7692]], "relaxed_in": "r²SCAN", "starting_structure": "a calculated one from the Open Quantum Materials Database"}, "values": {"gap_slope_with_pressure_meV_per_GPa": null, "gap_slope_with_log_volume_eV": null, "least_direct_gap_slope_with_log_volume_eV": -2.23, "hydrostatic_bulk_modulus_GPa": 62.0}, "ground_state": {"method": "r²SCAN", "program": "dft", "energy_above_hull_meV_per_atom": 0, "band_gap_eV": 1.59, "magnetic_order": "none"}, "notes_on_the_results": {"notes": ["With 2% less and more volume (steps of 0.02 in ln V), and the shape and atoms relaxed, the pressure changes by +1.32 and −1.16 GPa, which is a bulk modulus of 62.0 GPa. Each 1% of volume changes a by 0.50%, b by 0.27% and c by 0.44%, and the angles too.", "The r²SCAN gap changes by +39 meV when squeezed and by −57 meV when stretched. Those make no single slope, as the top of the valence bands moves to another k-point when stretched. The squeezed side alone gives a dE/d ln V of −1.97 eV and the stretched side −2.83, and neither counts as a result.", "The least direct gap changes by +44 meV when squeezed and by −46 meV when stretched, so its dE/d ln V is −2.23 eV and its dE/dP is 36.0 meV per GPa."]}, "run_times": {"this_property": ["r²SCAN relaxation in a fixed cell, 11 runs (14 atoms, 280 k-points): from 16 s (2 steps) to 39 s (5 steps) on 16 vCPUs (AMD EPYC), summing to 5.7 min.", "r²SCAN single point with band energies, 3 runs (14 atoms, 72 k-points, bands at 108 k-points): 10 to 14 s each on 16 vCPUs (AMD EPYC), summing to 35 s.", "Together these used 1.7 vCPU-hours."]}}